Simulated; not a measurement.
{"step": "SiH* → H* + Si*", "covered_by": "C*, 12 in the cell, or 8.9 a nm²", "face": "Mo₃Si(110)", "about": "Part of a network of reactions for the thermal atomic layer deposition of Mo3Si on itself. The slab was cut from the crystal at rev-vdW-DF2's lattice (a = 4.891 Å), and is 6.7 Å thick, with its lowest 44% of atoms held and Si outermost. In rev-vdW-DF2 it had the lowest surface energy of 15 endings of 5 low-index faces that aren't polar, each in its smallest cell, at chemical potentials midway between those of the film's equilibria with its two neighbouring solids. In rev-vdW-DF2's tests of this slab with Cl, CO and an adatom, a finer k-mesh than the energies' moved an energy of adsorption by up to 0.008 eV (0.5%), a wider cell (where the site was the same) by 0.005 eV (0.3%), and more held layers by 0.05 eV (3.1%), where the percentages are of those energies' mean size.", "method": "Plane-wave PAW DFT in our DFT code. rev-vdW-DF2 made the structures and vibrations, from starts that learned potentials proposed, and r²SCAN+rVV10, optB88-vdW and RPBE are single points on those structures. optB88-vdW is close kin to rev-vdW-DF2, so their agreement shows little. RPBE has no dispersion, so it binds large fragments too weakly, to the slab and to each other. A star marks what is adsorbed. Energies are electronic, with no zero-point energy unless they say so. PET-MAD ran with D3 dispersion. The slab is Mo48Si24, with its lowest 32 atoms held, in a cell of 1.35 nm² by 22.5 Å, with a dipole correction. Its k-mesh is 2×2 shifted for structures and 3×3 shifted for energies, which are extrapolated from a Gaussian smearing of 0.2 eV. Each energy had a search for lower electronic states. rev-vdW-DF2's also tested for a magnet, and the other methods have spin only where it found one. In a bond or a structure the slab's atoms are marked (s) and the layer's (l), and z is from the slab's highest atom under the layer alone. Atoms count as bonded within 1.22 times the sum of their covalent radii plus 0.1 Å, and hollows of different stacking aren't told apart. Wavenumbers are with the slab held still, so by the reduced mass the stretch of a bond to one of its atoms is too low, by up to about half where that atom is much the lighter. The layer is held still too, so the stretch of a heavy atom's bond to one of its light atoms can be several times too low. The layer's copies are spectators, and whatever the equation names is added to them. Every structure has that same count, which stay whole on the slab but are arranged anew, and its energy is taken against the layer alone, as its own search arranged it, which needn't be the lowest way. What is added can squeeze the spectators into the rest of a small cell, which can cost more than on a wide face at this coverage. Only a metal atom that is added, bare or in a complex, may bond to spectators, and not if one of its ligands is their like. Any other bond to one counts as another species, and so as another step. Whether such a layer would form, or last at a process's temperature, isn't tested here. Each reactant and product is at its lowest found, in a cell of its own with the whole layer.", "the_layer_alone_in_rev-vdW-DF2": {"copies_by_their_bonds": {"C to 2 Mo and 2 Si": 6, "C to 3 Mo and 1 Si": 2, "C to 4 Mo and 1 Si": 2, "C to 5 Mo and 1 Si": 2}, "copies_under_a_slab_atom": 4, "it_rebuilds_the_face": "It moves atoms of the slab by up to about 1.6 Å."}, "search": "The learned potential PET-MAD began 18 scans and 40 guesses with the bonds half made, tried tops in 64 further arrangements of the spectators, and refined the lowest. Another search began from a low pose of SiH* that DFT had relaxed, and DFT also tried pulling that apart. DFT tried only the lowest few paths, and a lower one may exist. Moves between sites, of the spectators too, are taken to be faster than the step.", "known_errors": ["Against 15 barriers of small molecules on Ru, Rh, Ir and NiAl, derived from measurements (three are those of functionals that match molecular beams, one of them RPBE), the mean absolute error was 0.41 eV (46% of the mean size) in rev-vdW-DF2, 0.50 (55%) in r²SCAN+rVV10, 0.35 (39%) in optB88-vdW and 0.16 (18%) in RPBE. On average rev-vdW-DF2 put the 7 from the gas 0.56 eV (77%) too low, the 5 splittings on the surface 0.29 eV (31%) too low and the 3 recombinations 0.28 eV (22%) too high. In rev-vdW-DF2, 29 differences between them of over 0.2 eV (0.87 on average) were 58% off, and 86% had the right sign. So rev-vdW-DF2 missed our pass mark (0.2 eV and 25%, with differences under 50% off and 85% right in sign). RPBE met it. Trends between faces are barely tested. No measured case had a halogen, a precursor or a large ligand, or was on Mo or a silicide.", "That check is of clean faces. Among spectators only two values were checked, water's binding among O on Ru and CO's barrier to burning among O on Rh (with 0.44 of a layer, against the measured 0.5), and the mean absolute error was 0.18 eV (20% of the mean size) in rev-vdW-DF2, 0.33 (37%) in r²SCAN+rVV10, 0.18 (21%) in optB88-vdW and 0.27 (30%) in RPBE. These are too few for a pass.", "A lower arrangement may exist. A fragment that is no step's reactant has seldom had such a start.", "Of 161 random states and tops on covered faces, a search twice as long from another seed found one lower by over 0.1 eV for 29 (18%), by 1.12 eV at most, and only a higher one for 25. It found one for 1 of the 2 that had none.", "In 14 random cases with no spin in the narrower cells, VASP's r²SCAN+rVV10 gave the saddles' heights over their two ends within 0.008 eV of this program's on average (1.0% of their mean size), and 0.04 eV at worst."], "outcome": "The top is a saddle that was converged on DFT's forces, with a negative curvature along its mode. DFT relaxations from its two sides gave the structures before and after it. Those could stop at 0.05 eV/Å, so either may be a shelf and no true minimum.", "top_above_the_reactants_eV": {"covered": {"rev-vdW-DF2": 0.82, "r²SCAN+rVV10": 0.81, "optB88-vdW": 1.02, "RPBE": 0.92, "range": "0.21 eV, 24% of their mean size (0.21 eV without RPBE)"}, "clean": {"rev-vdW-DF2": 0.29, "r²SCAN+rVV10": 0.39, "optB88-vdW": 0.35, "RPBE": 0.37}}, "top_above_the_products_eV": {"clean": {"rev-vdW-DF2": 0.27, "r²SCAN+rVV10": 0.35, "optB88-vdW": 0.21, "RPBE": 0.21}}, "reaction_energy_eV": {"clean": {"rev-vdW-DF2": 0.02, "r²SCAN+rVV10": 0.04, "optB88-vdW": 0.14, "RPBE": 0.16}}, "rise_of_the_top_from_the_clean_face_eV": {"rev-vdW-DF2": 1.22, "r²SCAN+rVV10": 1.24, "optB88-vdW": 1.31, "RPBE": 1.29, "range": "0.09 eV, 7% of their mean size (0.09 eV without RPBE)", "signs": "agree"}, "rates": {"about": "By transition-state theory, at kT/h over the highest in free energy of the top and the two sides, with no tunnelling, diffusion or count of equivalent paths. Where two fragments meet, a constant is per site, and is to be multiplied by both coverages. The adsorbate's atoms vibrate harmonically on a rigid slab, with imaginary modes and those under 50 cm⁻¹ raised to that, which understates the entropy of what is loosely bound. They leave out the layer's own vibrations and the entropy of its arrangements.", "°C": [200, 300, 400], "forward": {"rev-vdW-DF2_zero_point_change_to_the_top_eV": -0.06, "rev-vdW-DF2_prefactor_over_the_top_at_300_°C_per_s": "6.5e+12", "log10_rate_constant_per_s": {"rev-vdW-DF2": [4.7, 6.2, 7.2], "r²SCAN+rVV10": [4.7, 6.2, 7.2], "optB88-vdW": [2.5, 4.4, 5.6], "RPBE": [3.6, 5.3, 6.4], "range": [2.2, 1.8, 1.6], "range_without_RPBE": [2.2, 1.8, 1.6]}}}, "in_rev-vdW-DF2": {"apart": {"SiH*": "Si to 2 Mo and 1 Si", "H*": "H to 1 Si", "Si*": "Si to 6 Mo and 1 Si"}, "along_the_path": {"before": {"eV_against_the_top_on_the_structures_mesh": -0.43, "parting_Si1–H2_Å": 1.62, "bonded": "Si to 1 Mo and 2 Si; H to 1 Mo"}, "top": {"eV_against_the_top_on_the_structures_mesh": 0.0, "parting_Si1–H2_Å": 2.17, "bonded": "Si to 2 Mo and 2 Si; H to 1 Mo"}, "after": {"eV_against_the_top_on_the_structures_mesh": -0.56, "parting_Si1–H2_Å": 3.13, "bonded": "Si to 4 Mo and 2 Si; H to 1 Mo"}}, "at_the_top": {"bonds_to_the_slab_Å": {"Si1–Si(s)": [2.33, 2.35], "Si1–Mo(s)": [2.77, 3.06], "H2–Mo(s)": [1.77]}, "bader_charge_e": -0.2, "bader_charges_e": {"Si1": 0.14, "H2": -0.34}, "work_function_eV": {"the_layer_alone": 4.73, "with_it": 4.75}, "wavenumbers_cm-1": "214i 238 274 326 472 1578", "to_the_nearest_spectators_Å": ["H2–C(l) 2.85", "Si1–C(l) 3.15", "Si1–C(l) 3.69"], "structure_Å": "Si1 0.00 0.00 0.21; H2 2.11 0.52 0.25; Mo(s) 0.02 -0.57 -2.79; Mo(s) 2.07 0.63 -1.52; Si(s) -0.07 1.95 -1.06; Si(s) 1.00 -1.94 -0.65; C(l) 4.05 0.83 -1.81; C(l) -0.53 -2.60 -1.49; C(l) -0.15 3.64 -0.34"}}, "doubts": ["Some of these results are doubtful; see the notes after them."], "notes_on_the_results": {"doubts": ["SiH*, with the layer, moves an atom of the slab by about 2.14 Å, so it doesn't simply lie on the face as that was cut.", "In rev-vdW-DF2 1 of 4 starts of SiH* on the clean face didn't stay as they were. The lowest of those became H* + Si*, 0.14 eV above the given state, which may be short-lived.", "H*, with the layer, moves an atom of the slab by about 1.59 Å, so it doesn't simply lie on the face as that was cut.", "Si*, with the layer, moves an atom of the slab by about 2.09 Å, so it doesn't simply lie on the face as that was cut.", "Si* has an atom of Si sunk below the slab's outer ones, and lies 0.85 eV in rev-vdW-DF2 under its lowest pose without that. Sites under a face weren't sought, so another face's or fragment's may have been missed.", "In rev-vdW-DF2 2 of 5 starts of Si* didn't stay as they were. The lowest of those moved an atom of the surface by 2.2 Å, 0.20 eV below the given state, which may be short-lived.", "The top, with the layer, moves an atom of the slab by about 1.66 Å, so it doesn't simply lie on the face as that was cut."]}, "run_times": ["a search for a fragment's layers with the learned potential PET-MAD (92 atoms): 2,992 s on 16 vCPUs (AMD EPYC).", "anneals by molecular dynamics, and relaxations with a learned potential, and not DFT (84 atoms): 124 s on one shared H100.", "relaxations with a learned potential, and not DFT (84 atoms): 2 s on one shared H100.", "rev-vdW-DF2 relaxation of a slab in our DFT code, 5 runs (84 atoms): 95 to 267 s each on 16 vCPUs (AMD EPYC, Intel Xeon).", "rev-vdW-DF2 single point on a slab in our DFT code, with a search for lower electronic states, 4 runs (84 to 86 atoms): 28 to 998 s each on 16 vCPUs (AMD EPYC, Intel Xeon).", "a search for a fragment's poses with the learned potential PET-MAD (74 atoms): 130 s on 16 vCPUs (AMD EPYC).", "a search for a step's saddles with the learned potential PET-MAD, 3 runs (74 to 86 atoms): 547 to 1,250 s each on 16 vCPUs (AMD EPYC, Intel Xeon).", "a search for a fragment's poses among spectators with the learned potential PET-MAD (86 atoms): 894 s on 16 vCPUs (Intel Xeon).", "rev-vdW-DF2 search for a saddle and its ends in our DFT code, with the learned potential PET-MAD choosing the steps, 3 runs (86 atoms): 913 to 1,539 s each on 16 vCPUs (AMD EPYC, Intel Xeon).", "r²SCAN+rVV10 single point on a slab in our DFT code, with a search for lower electronic states, 2 runs (84 to 86 atoms): 156 to 407 s each on 16 vCPUs (AMD EPYC, Intel Xeon).", "optB88-vdW single point on a slab in our DFT code, with a search for lower electronic states, 2 runs (84 to 86 atoms): 48 to 71 s each on 16 vCPUs (AMD EPYC).", "RPBE single point on a slab in our DFT code, with a search for lower electronic states, 2 runs (84 to 86 atoms): 79 to 152 s each on 16 vCPUs (Intel Xeon).", "rev-vdW-DF2 force constants of an adsorbate by finite differences in our DFT code (86 atoms): 179 s on 16 vCPUs (AMD EPYC)."]}